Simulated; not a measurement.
{"material": "amorphous Hf₅₇La₄₃ oxide", "nominal_atomic_percent": {"Hf": 20.47, "La": 15.44, "O": 64.09}, "how_its_cells_were_made": "The learned potential PET-MAD-S 1.6 cooled 6 melts of about 103 atoms (starting temperature 4400 to 4500 K) at 97 to 99 K/ps, with its pressure corrected to DFT's, to 45% of their starting temperature, and then to 300 K in a few ps. VASP, in r²SCAN+rVV10 without spin, then relaxed each glass's atoms and volume at 0 K. Springs kept the hot anions from pairing. So fast a quench leaves more disorder than a real glass has, and the composition may really crystallise or unmix.", "cell": "Number 3 of 6. One cell's values scatter about the glass's.", "atoms_in_the_cell": {"Hf": 21, "La": 16, "O": 66}, "structure": {"method": "A learned potential's quench, last relaxed in r²SCAN+rVV10 by our DFT code.", "cubic_cell_side_angstrom": 11.319, "positions_angstrom": {"Hf": [[7.37, 2.2, 4.46], [3.08, 0.35, 0.41], [7.64, 8.34, 0.71], [7.26, 7.24, 8.26], [6.38, 10.68, 2.55], [3.66, 2.07, 9.04], [11.26, 3.76, 8.09], [1.68, 8.75, 5.17], [5.78, 10.2, 8.96], [4.06, 7.79, 7.3], [6.21, 1.54, 0.22], [1.49, 0.15, 3.34], [2.47, 5.67, 1.36], [10.46, 11.27, 5.34], [1.08, 2.82, 0.59], [1.74, 8.77, 1.25], [9.34, 2.9, 10.62], [2.03, 9.31, 9.13], [2.72, 5.3, 9.28], [0.33, 0.79, 9.33], [9.52, 9.72, 9.16]], "La": [[7.83, 5.1, 2.26], [6.33, 4.83, 10.41], [11.03, 6.94, 7.0], [5.14, 7.35, 3.46], [7.84, 9.36, 5.87], [8.15, 5.19, 5.65], [10.31, 7.82, 3.26], [9.73, 11.3, 1.19], [11.15, 3.92, 3.95], [4.91, 4.06, 6.56], [10.59, 6.66, 10.87], [4.7, 7.89, 11.11], [2.0, 1.83, 6.22], [4.07, 2.93, 3.12], [8.3, 1.44, 7.75], [4.67, 10.99, 5.69]], "O": [[3.25, 7.62, 1.61], [0.93, 8.48, 10.75], [3.1, 3.52, 5.14], [0.71, 7.07, 4.92], [8.64, 7.17, 6.7], [8.76, 4.62, 11.32], [9.37, 3.6, 8.71], [1.19, 10.71, 5.47], [3.12, 0.77, 4.37], [3.92, 9.84, 7.97], [0.31, 1.68, 4.6], [2.61, 10.48, 1.94], [8.56, 0.65, 5.15], [10.71, 4.55, 6.33], [0.06, 2.77, 10.02], [11.15, 1.73, 7.49], [6.74, 5.35, 8.0], [1.41, 4.09, 2.19], [1.13, 9.16, 3.22], [6.09, 9.72, 4.31], [7.44, 2.3, 10.1], [6.36, 6.6, 1.16], [9.08, 7.07, 1.37], [9.33, 9.31, 11.14], [7.14, 6.54, 4.02], [0.61, 5.6, 8.74], [0.73, 6.94, 1.59], [3.15, 9.82, 10.83], [3.88, 5.28, 2.68], [9.96, 7.8, 8.92], [0.2, 10.15, 8.88], [2.25, 0.53, 8.79], [6.05, 3.8, 4.25], [2.93, 7.45, 9.25], [6.41, 11.21, 7.31], [6.53, 9.84, 10.78], [3.64, 8.5, 5.28], [5.94, 7.74, 6.52], [5.7, 8.98, 1.76], [4.27, 1.81, 7.13], [4.46, 3.92, 9.12], [7.56, 0.85, 1.49], [4.97, 0.72, 9.95], [9.61, 0.58, 9.9], [7.5, 7.08, 10.24], [2.07, 3.4, 8.27], [3.57, 5.84, 7.38], [7.32, 2.91, 6.33], [5.89, 0.98, 3.87], [9.53, 10.76, 7.24], [10.76, 11.11, 3.2], [8.18, 9.67, 2.27], [3.85, 5.67, 11.01], [1.7, 8.43, 7.21], [2.06, 1.6, 2.0], [0.9, 0.5, 11.29], [5.44, 8.09, 8.89], [5.93, 3.3, 0.95], [2.93, 2.29, 10.99], [4.87, 0.51, 1.39], [10.09, 9.28, 5.13], [7.67, 9.33, 8.39], [10.41, 2.45, 1.04], [1.48, 4.75, 11.05], [9.71, 5.71, 3.84], [8.8, 3.28, 3.68]]}}, "density": {"method": "The volume that VASP's r²SCAN+rVV10 gave after the learned potential's quench.", "known_error": "It was 4% from the measured density (root mean square) in 45 oxide glasses and dense films.", "g_per_cm3": 8.05}, "thermal_conductivity": {"method": "Calculated by the harmonic theory of Allen and Feldman, in r²SCAN+rVV10 without spin, by our plane-wave PAW DFT code. That relaxed the cell's atoms again at its volume, to 0.003 eV/Å, and found its force constants by perturbation theory, at 500 eV and Γ. They were interpolated to 4×4×4 wavevectors, with the long-ranged forces of the Born charges. A mode's diffusivity sums its couplings to the others by the heat flux, and we gave that sum's delta function a Gaussian's standard deviation of 0.94 meV, which is four spacings of the lower half of the modes. The modes have Bose–Einstein statistics, and the structure is frozen at every temperature. Anharmonicity, the long free paths of sound waves, any electrons' heat and a film's interfaces are left out.", "known_error": "It usually reads low, and it failed its check on films. For about 55 bulk oxide glasses at room temperature, it gave a median 0.8 of the measured value, and 0.65 to 1.1 for eight in ten. About a quarter of those were measured as diffusivities, which we multiplied by our own heat capacities. For 19 oxide and nitride films the median was 0.8 too, but that range was 0.5 to 1.6, and it predicted the changes between one laboratory's films no better than assuming none. In–Zn and In–Ga–Zn oxides read 0.45 to 0.75, and no oxide of Hf or Zr could be checked. Other temperatures are nearly unchecked, and the cold values can be much lower still, as Si₃N₄'s was at 100 K.", "at_300_k_w_per_m_k": 0.772, "along_x_y_and_z_at_300_k_w_per_m_k": [0.764, 0.761, 0.79], "by_temperature_w_per_m_k": {"100 K": 0.411, "150 K": 0.552, "200 K": 0.654, "250 K": 0.724, "300 K": 0.772, "400 K": 0.83, "500 K": 0.861, "600 K": 0.879}}, "dielectric_response": {"method": "Perturbation theory in r²SCAN+rVV10 by our DFT code, on a shifted 2×2×2 mesh, with the ions' part from the harmonic modes at Γ. One soft mode can dominate that part in a cell.", "known_error": "These weren't themselves checked against measurements. In 356 oxide cells both constants were a median 2% above those of a method in VASP, whose static constant erred by about 25% against measured oxides. That one was 1.6 to 1.8 times too high for five of nine films with much La or Zr, and only 0.4 to 0.6 of the four highest measured constants, those of Nb₂O₅, SrTa₂O₆, LaLuO₃ and a bismuth borate.", "electronic_dielectric_constant": 4.33, "static_dielectric_constant": 26.0, "mean_born_charges_e": {"Hf": 4.75, "La": 4.21, "O": -2.53}}, "run_times": ["r²SCAN+rVV10 relaxation, perturbation theory with a field and Allen–Feldman sums in our DFT code (103 atoms): 946 s on 16 vCPUs (AMD EPYC)."]}